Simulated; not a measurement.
{"formula": "Y3Pd2Zn3", "space_group": "P-62m", "property": "optical response and colour of a metal", "method": {"name": "r²SCAN", "program": "dft", "known_error": "In our tests on 21 metals, its reflectance near 633 nm missed the measured one by 4 percentage points in the median, but by 19 to 28 in copper, TiN and AuAl₂, and in an earlier test by 38 in VN."}, "notes": ["The spectrum is that of independent particles, without local fields or spin–orbit coupling. The free electrons' damping isn't calculated, but taken as 0.1 eV. The transitions between bands are smeared by 0.1 eV, and their lifetimes, which would smooth peaks and dips, are left out.", "A reflectance is a flat surface's at normal incidence, and the colour is that of its mirror reflection in daylight. They and ε are means over polarisations. The film is free-standing and has that mean ε, and the sunlight is AM1.5G. The sphere is far smaller than the wavelength, and a value for a range is a mean over photon energy.", "The lowest plasmon is taken as the first energy at which ε₁ rises through zero with an ε₂ under 2, or under 5 if that zero is sharp. The strongest peak of energy loss can lie far higher. Over 8 eV ε₁ often grazes zero, so the plasmon can be many eV wide, and another zero could have counted. Its energy hasn't been tested against measurement."], "values": {"unscreened_plasma_energy_of_free_electrons_eV": 3.72, "least_unscreened_plasma_energy_over_polarisations_eV": 2.94, "polarisation_of_plasmon_and_onset": "along c", "lowest_plasmon_eV": 13.08, "interband_onset_eV": null, "reflectance_percent": {"450 nm": 51, "550 nm": 51, "633 nm": 60, "650 nm": 62}, "permittivity_at_633_nm": {"ε1": -6.9, "ε2": 12}, "interband_ε2": {"0.5 eV": 104, "0.75 eV": 73, "1 eV": 42, "1.25 eV": 29, "1.5 eV": 18, "2 eV": 12, "3 eV": 9.8, "5 eV": 6.8}, "plasmonic_quality_−ε1/ε2_at_633_nm": 0.57, "colour_CIELAB": {"L*": 78, "a*": 4, "b*": 3, "C*": 5}, "sunlight_absorbed_by_an_opaque_piece_percent": 35, "daylight_through_a_10_nm_film_percent": 34, "width_of_hyperbolic_range_eV": 0.0, "absorption_of_a_small_sphere_in_water_um2_per_um3": {"400 to 700 nm": 23, "700 to 1350 nm": 4.7}, "mean_interband_ε2_from_800_to_2500_nm": 50}, "structure": {"cell": {"a": 7.139, "c": 3.796}, "sites": [["Y", "3f", 0.3982, 0, 0], ["Pd", "2d", "1/3", "2/3", 0.5], ["Zn", "3g", 0.77, 0, 0.5]], "relaxed_in": "r²SCAN", "starting_structure": "a guess, made by putting other elements into a known structure and scaling its cell"}, "ground_state": {"method": "r²SCAN", "program": "dft", "energy_above_hull_meV_per_atom": 86, "magnetic_order": "none"}, "notes_on_the_results": {"notes": ["The free electrons' plasma energy is 3.72 eV (2.9 across c and 4.9 along c). The plasmon is given for light polarised along c, where the crystal conducts best. That polarisation's ε₁ first rises through zero at 2.53 eV, but with an ε₂ of 7.6 that is too damped to count as a plasmon. The lowest zero that is sharp, or has little loss, is the plasmon at 13.08 eV.", "For light polarised along c, the ε₂ of the transitions between bands is already over 1 at 0.3 eV, the lowest energy that is looked at, so no onset is given. A clear window, in which it stays under 1 just above the plasmon, is looked for only where the plasmon lies under 5 eV.", "At 633 nm, depending on the polarisation, it reflects 60% across c and 62% along c, a contrast of 3 points by the unrounded values.", "The absorption of a small sphere of it in water has no strong, clear peak between 0.5 and 5 eV, but rises to 74 μm² per μm³ by 5 eV. The sphere's plasmon needs ε₁ near −3.5 and a small ε₂.", "From 2.53 eV to 2.80 eV, ε₁ is negative for one polarisation and positive for another, and that is the widest of several such stretches. But to count as hyperbolic it has to be larger in size than ε₂ in both, and no such range is 0.05 eV wide. Within that stretch it comes nearest at 2.64 eV, where ε is −5.4 + 11i across c and 1.8 + 9.1i along c."]}, "run_times": {"this_property": ["r²SCAN single point with independent-particle optics (8 atoms, 432 k-points, 129 bands, k·p interpolation between the k-points): 88 s on 4 vCPUs (AMD EPYC)."]}}